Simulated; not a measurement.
{"formula": "Ti3SnO8", "space_group": "P2", "property": "spin–orbit splittings at the band edges", "method": {"name": "r²SCAN with spin–orbit coupling", "program": "dft", "known_error": "In our tests on 11 semiconductors with no atom heavier than tellurium, r²SCAN's split-off energies were typically 5% under the measured ones (in Carrier and Wei, arXiv:cond-mat/0403409), while its gaps are usually too narrow, and its spin splittings have had only one test against measurement (Sakano et al., arXiv:1205.3005)."}, "notes": ["The bands, and so the gap, were made self-consistent with spin–orbit coupling, with no atom moved.", "Coordinates of k are in the reciprocal axes of the conventional cell.", "The remaining notes are on the crystal's structure and ground state.", "The gap in r²SCAN is typically 20 to 30% too narrow, by our tests."], "structure": {"cell": {"a": 4.599, "b": 5.589, "c": 4.97, "beta": 90.49}, "sites": [["Ti", "1a", 0, 0, 0], ["Ti", "1b", 0, 0.658, 0.5], ["Ti", "1c", 0.5, 0.5131, 0], ["Sn", "1d", 0.5, 0.1578, 0.5], ["O", "2e", 0.2188, 0.9296, 0.6772], ["O", "2e", 0.2324, 0.7054, 0.175], ["O", "2e", 0.2651, 0.2091, 0.155], ["O", "2e", 0.2694, 0.4453, 0.6739]], "relaxed_in": "r²SCAN", "starting_structure": "a calculated one from the Alexandria database"}, "values": {"r²SCAN_gap_without_the_coupling_eV": 2.85, "r²SCAN_gap_with_the_coupling_eV": 2.85, "valence_top_at": "Γ", "conduction_bottom_at": "zone-boundary point k = (0, 0, 0.5)", "valence_spin_splitting_meV": 0, "valence_spin_splitting_coefficient_α_eV_Å": "under 0.05", "conduction_spin_splitting_meV": 0, "conduction_spin_splitting_coefficient_α_eV_Å": "under 0.05"}, "ground_state": {"method": "r²SCAN", "program": "dft", "energy_above_hull_meV_per_atom": 23, "magnetic_order": "none"}, "notes_on_the_results": {"notes": ["Without the coupling, neither edge is a threefold level that lies clear of the other bands, so no split-off energy is given.", "Spins at the valence edge: the band's two branches lie within 1 meV of each other. Near Γ they have no splitting that is linear in k, or one with a coefficient under 0.05 eV Å.", "Spins at the conduction edge: the band's two branches lie within 1 meV of each other. Near the zone-boundary point k = (0, 0, 0.5) they have no splitting that is linear in k, or one with a coefficient under 0.05 eV Å."]}, "run_times": {"this_property": ["r²SCAN+SOC single point with band energies (12 atoms, 72 k-points, with a search for the band edges over many further k-points): 20 s on 16 vCPUs (AMD EPYC)."]}}